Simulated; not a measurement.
{"formula": "Li2ReH9", "space_group": "Cm", "property": "relaxed structure and formation energy", "method": {"name": "r²SCAN", "program": "dft", "known_error": "On compounds other than oxides and halides in our tests, it missed measured formation enthalpies by 0.06 eV per atom and volumes by 1.6% on average. Its competing phases and elements may have used any of our builds. Put on one zero, their energies agreed within 0.13 meV per atom in nine of ten, but about one magnetic run in fifty ended in another state."}, "notes": ["The values with spin–orbit coupling rest on a further run, with no atom moved. All the others leave it out.", "The hull is built from a list of measured and predicted phases of these elements, in the same method. Most of those were relaxed by a learned potential and then loosely by DFT, which in a few left the potential's cell as it was.", "In our tests the cohesive energies of 22 transition metals missed by 0.4 eV per atom on average, and a compound carries its elements' errors in proportion.", "The formation energy leaves out zero-point energy, which matters with so much hydrogen.", "A label such as Li1 counts that element's sites, in the structure's order.", "The formation energy is relative to bcc Li, hcp Re and H₂ molecules.", "Our list of phases has no other structure of this formula, so none was compared.", "The gap in r²SCAN is typically 20 to 30% too narrow, by our tests.", "With spin–orbit coupling a gap in r²SCAN is usually too narrow, so it needn't be nearer the real one than the gap without."], "caution": "Some of these results are doubtful; see the notes after them.", "structure": {"cell": {"a": 8.562, "b": 13.771, "c": 5.004, "beta": 95.92}, "sites": [["Li", "2a", 0, 0, 0], ["Li", "2a", 0.3227, 0, 0.4579], ["Li", "4b", 0.0694, 0.2846, 0.8507], ["Li", "4b", 0.2686, 0.3656, 0.3695], ["Re", "2a", 0.6459, 0, 0.8486], ["Re", "4b", 0.1237, 0.1711, 0.3602], ["H", "2a", 0.4517, 0, 0.8373], ["H", "2a", 0.7816, 0, 0.6224], ["H", "2a", 0.7811, 0, 0.1213], ["H", "4b", 0.0683, 0.4248, 0.6016], ["H", "4b", 0.0739, 0.4247, 0.0731], ["H", "4b", 0.0541, 0.2839, 0.3341], ["H", "4b", 0.1674, 0.0946, 0.6208], ["H", "4b", 0.1754, 0.0881, 0.1357], ["H", "4b", 0.2237, 0.2388, 0.6041], ["H", "4b", 0.2254, 0.232, 0.14], ["H", "4b", 0.2492, 0.3965, 0.8629], ["H", "4b", 0.3143, 0.1481, 0.3979], ["H", "4b", 0.4864, 0.3174, 0.0919], ["H", "4b", 0.486, 0.3104, 0.5751], ["H", "4b", 0.4981, 0.4215, 0.356]], "relaxed_in": "r²SCAN", "before_relaxation": {"source": "a guess, made by putting other elements into another crystal's structure, and relaxing or resizing it with learned potentials", "space_group": "Cm", "cell": {"a": 7.965, "b": 13.749, "c": 4.799, "beta": 90}, "sites": [["Li", "2a", 0, 0, 0], ["Li", "2a", 0.3289, 0, 0.4781], ["Li", "4b", 0.0154, 0.2884, 0.9801], ["Li", "4b", 0.2492, 0.3613, 0.4773], ["Re", "2a", 0.6087, 0, 0.9668], ["Re", "4b", 0.1052, 0.1651, 0.467], ["H", "2a", 0.4013, 0, 0.9719], ["H", "2a", 0.7556, 0, 0.7144], ["H", "2a", 0.7572, 0, 0.2178], ["H", "4b", 0.0298, 0.4239, 0.724], ["H", "4b", 0.0333, 0.4243, 0.2138], ["H", "4b", 0.0425, 0.2811, 0.4681], ["H", "4b", 0.1524, 0.0826, 0.7144], ["H", "4b", 0.1584, 0.0823, 0.2246], ["H", "4b", 0.2124, 0.2264, 0.7158], ["H", "4b", 0.2147, 0.227, 0.2208], ["H", "4b", 0.2172, 0.3961, 0.9672], ["H", "4b", 0.3079, 0.1421, 0.4744], ["H", "4b", 0.4544, 0.3188, 0.2214], ["H", "4b", 0.4549, 0.3168, 0.7135], ["H", "4b", 0.4726, 0.4272, 0.4699]]}}, "values": {"formation_energy_eV_per_atom": -0.253, "energy_above_hull_meV_per_atom": 0, "cohesive_energy_eV_per_atom": 2.9, "band_gap_eV": 5.03, "gap_is_direct": false, "least_direct_gap_eV": 5.07, "density_g_per_cm3": 3.55, "volume_Å3_per_atom": 8.15, "magnetic_order": "none", "formation_energy_with_spin_orbit_eV_per_atom": -0.246, "band_gap_with_spin_orbit_eV": 4.89, "least_direct_gap_with_spin_orbit_eV": 5.01, "dimensions_of_bonding": 3, "is_polar": true, "nearest_neighbours_Å": {"Re–H": 1.65, "Li–H": 1.98}, "neighbours": {"Li1": "5 H (2 at 1.99, 1 at 2.03 and 2 at 2.08 Å)", "Li2": "9 H at 2.06 to 2.39 Å", "Li3": "8 H at 1.98 to 2.44 Å", "Li4": "12 H at 2.12 to 2.56 Å [distorted LiH₁₂ cuboctahedron]", "Re1 and Re2": "9 H at 1.65 to 1.70 Å", "H1, H7 and H12": "1 Re at 1.65 to 1.69 Å and 1 Li at 2.06 to 2.10 Å", "H2, H5, H9, H10 and H15": "1 Re at 1.67 to 1.70 Å and 2 Li at 2.00 to 2.27 Å", "H3": "1 Re at 1.70 Å and 3 Li (1 at 2.03 and 2 at 2.24 Å)", "H4": "1 Re at 1.70 Å and 3 Li (1 at 2.30, 1 at 2.32 and 1 at 2.39 Å)", "H6 and H8": "1 Re at 1.66 to 1.69 Å and 2 Li (1 at 1.99 to 2.15 and 1 at 2.29 to 2.44 Å)", "H11": "1 Re at 1.67 Å and 4 Li (1 at 2.18 and 3 at 2.53 to 2.61 Å)", "H13": "1 Re at 1.70 Å and 3 Li (1 at 2.03, 1 at 2.53 and 1 at 2.56 Å)", "H14": "1 Re at 1.69 Å and 2 Li at 1.98 and 2.17 Å"}, "shortest_distances_of_other_pairs_Å": {"Li–Re": 2.92, "Li–Li": 3.16}, "lowest_mixture_of_other_formulas": [{"formula": "Li3ReH8", "space_group": "Cm", "share_of_atoms": 0.667, "formation_energy_eV_per_atom": -0.335, "structure_is_by_analogy": true}, {"formula": "H2", "share_of_atoms": 0.306}, {"formula": "Re", "share_of_atoms": 0.028}], "energy_above_that_mixture_meV_per_atom": -29}, "notes_on_the_results": {"notes": ["DFT reaches this structure both by itself and after a learned potential has taken the relaxation's first steps. No distortion of lower symmetry was looked for, except any that an order of spins or orbitals brings, so the crystal may be unstable against one.", "The crystal's relaxation moved far from the starting structure.", "Through its 5 to 12 H, each Li shares faces with 0 to 2 Li and 0 to 4 Re, edges with 0 to 3 Li and 0 to 2 Re, and corners with 0 to 5 Li and 0 to 1 Re. Through its 9 H, Re1 shares faces with 7 Li, and a corner with 1 Li. Through its 9 H, Re2 shares faces with 4 Li, and edges with 2 Li.", "No moments survive from a start with parallel spins.", "The band gap is indirect, from the zone-boundary point k = (0, 0, 0.5) to the zone-boundary point k = (0, 1, 0.5). The least direct gap lies at the zone-boundary point k = (0, 1, 0.5). Here k is in the reciprocal axes of the conventional cell."]}, "run_times": {"relaxation_and_ground_state": ["The learned potential PET-MAD, first guess at the structure, which DFT may not use (36 atoms): 23 s on 4 vCPUs (AMD EPYC).", "r²SCAN single point, 3 runs (36 atoms): from 6 s (45 k-points, spin-polarised) to 14 s (144 k-points) on 16 vCPUs, summing to 33 s.", "r²SCAN single point (36 atoms, 24 k-points): 18 s on 4 vCPUs (Intel Xeon).", "r²SCAN relaxation, 4 runs (36 atoms): from 7 s (24 k-points, 7 steps) to 15 s (45 k-points, 10 steps) on 16 vCPUs, summing to 44 s.", "r²SCAN single point with band energies, 2 runs (36 atoms, 36 k-points): 6 s (bands at 48 k-points) and 12 s (bands at 90 k-points) on 16 vCPUs (AMD EPYC).", "r²SCAN+SOC single point with band energies, 2 runs (36 atoms, 24 k-points): 9 s (bands at 11 k-points) and 19 s (with a search for the band edges over many further k-points) on 16 vCPUs (AMD EPYC).", "Together these used 36 vCPU-minutes."]}}